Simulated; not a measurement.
{"formula": "TmMgIn", "space_group": "P-62m", "property": "phonon-limited electrical resistivity", "method": {"name": "Harmonic phonons and their coupling to the electrons by linear response in r²SCAN, without spin–orbit coupling, and then the Boltzmann equation, whose result our own script scales to the converged plasma energy", "program": "our DFT code", "known_error": "In our tests it gave 0.35 to 1.6 times the measured resistivities of 37 compounds, and typically 0.85 times, but no crystal in those tests has 4f moments."}, "notes": ["The mesh of phonons stands for a supercell 14 Å wide. The electrons' smearing of 0.4 eV, with which the phonons were calculated, can hide a weak charge-density wave. For the sums over the Fermi surface, the phonons and their coupling were interpolated onto a much denser mesh.", "The resistivity that is given without an axis is the inverse of the conductivity's mean over directions, the mean free path is a mean too, and the plasma energy a root mean square.", "The 4f moments of Tm, which would scatter the carriers too, are left out.", "In our tests on 20 superconductors, λ in r²SCAN was typically 1.5 times the value inferred from experiment.", "The remaining notes are on the crystal's structure and ground state.", "Tm is calculated as trivalent, with its 4f electrons held in the core, so their moment and levels are left out. Its PAW file is pslibrary's, regenerated with an added f projector that was set by agreement with VASP."], "values": {"resistivity_300K_microohm_cm": 27, "resistivity_by_axis_300K_microohm_cm": {"a": 39, "c": 17}, "resistivity_rise_300K_percent_per_K": 0.35, "resistivity_77K_microohm_cm": 5.3, "resistivity_of_8nm_wire_along_best_of_three_axes_300K_microohm_cm": 41, "current_weighted_mean_free_path_300K_nm": 25, "drude_lifetime_300K_fs": 42, "electronic_thermal_conductivity_by_wiedemann_franz_300K_W_per_m_K": 27, "plasma_energy_eV": 2.1, "plasma_energy_by_axis_eV": {"a": 1.8, "c": 2.6}, "root_mean_square_fermi_speed_1e6_m_per_s": 0.56, "states_of_both_spins_at_fermi_level_per_eV_per_atom": 0.13, "electron_phonon_coupling_lambda": 0.09, "transport_electron_phonon_coupling": 0.1, "phonon_energy_below_which_half_of_the_transport_coupling_lies_meV": 11, "phonon_energy_below_which_half_of_the_resistivity_at_77K_lies_meV": 9.8}, "structure": {"cell": {"a": 7.422, "c": 4.621}, "sites": [["Tm", "3f", 0.4362, 0, 0], ["Mg", "3g", 0.7585, 0, 0.5], ["In", "1a", 0, 0, 0], ["In", "2d", "1/3", "2/3", 0.5]], "relaxed_in": "r²SCAN", "starting_structure": "a calculated one from the Materials Project"}, "ground_state": {"method": "r²SCAN", "program": "our DFT code", "energy_above_hull_meV_per_atom": 0, "magnetic_order_without_4f_moments": "none"}, "notes_on_the_results": {"notes": ["In μΩ cm, the resistivity is 1207 times the transport coupling, λ_tr, over the square of the plasma energy in eV, times 0.98 for how fully 300 K excites the phonons, and times 1.01 for the rest: the current favours the states that scatter least, and the bands change within kT of the Fermi level. The rise with temperature and the value at 77 K are by Ziman's formula, which at 77 K lay 10 to 80% above the full Boltzmann equation in our tests.", "The wire is a square one along c, the best of three directions at right angles, whose walls scatter every electron diffusely. Wires in other directions may differ: in our two tests on cubic metals, they gave up to 7% more in NiAl, and about twice as much in ReO₃.", "The mean free path isn't scaled to the converged plasma energy, and its convergence with the mesh for the Fermi surface wasn't checked. With an eighth of the points on the mesh for the Fermi surface, the resistivity comes out 2% lower, and changes by up to 3% along single directions, and the wire's differs by under 1%. The full mesh's density of states is within 3% of the converged one. The phonons' own mesh wasn't refined. At q = (0, 0, 0.5) and q = (0.5, 0, 0.5) in the reciprocal axes of the cell that is given, where a distortion would double the primitive cell, the phonons are merely interpolated, so an instability there could be missed."]}, "run_times": {"this_property": ["Our DFT code, r²SCAN single point, 2 runs (9 atoms): 10 s (45 k-points) and 17 s (539 k-points) on 4 vCPUs (AMD EPYC).", "Our DFT code, r²SCAN relaxation (9 atoms, 200 k-points, 2 steps): 12 s on 4 vCPUs (AMD EPYC).", "Our DFT code, r²SCAN DFPT electron–phonon coupling with its ground state, Boltzmann resistivity and Eliashberg equations (9 atoms, 96 k-points, 12-point q-mesh, 2,592-point fine k- and q-mesh): 30 min on 16 vCPUs (AMD EPYC).", "Together these used 7.9 vCPU-hours."]}}